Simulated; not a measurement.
{"formula": "KNbMoO6", "space_group": "P3", "property": "Bader charges", "method": {"name": "r²SCAN, with Bader's analysis of the density", "program": "our DFT code", "known_error": "In our tests on over 100 crystals, our DFT code's and VASP's mean charges of an element differed by 0.01 e in the median, and by about 0.3 e at most, in perchlorates, where our DFT code's match a calculation with all the electrons."}, "notes": ["Sites are numbered by element in the order of the structure's list, and are given only where an element's atoms differ by 0.05 e or more.", "A Bader charge is not an oxidation state: in a salt it's usually smaller, and in an alloy it also counts how the atoms share the space.", "Our own script averages the atoms' charges, and gives any maximum of the density on a bond between two like atoms of a non-metal or metalloid to those atoms.", "The remaining notes are on the crystal's structure and ground state.", "In a wide-gap oxide of Ti, V, Nb, Ta, Mo or W, the gap in r²SCAN is typically 0 to 15% below the measured edge of absorption, by our tests."], "values": {"mean_charges_e": {"K": 0.9, "Nb": 2.79, "Mo": 2.83, "O": -1.09}, "charges_of_unlike_sites_e": {"O1": -1.05, "O2": -1.12}, "mean_basin_volumes_Å3": {"K": 20.5, "Nb": 9.6, "Mo": 8.9, "O": 16.6}}, "structure": {"cell": {"a": 5.273, "c": 5.829}, "sites": [["K", "1a", 0, 0, 0], ["Nb", "1b", "1/3", "2/3", 0.4422], ["Mo", "1c", "2/3", "1/3", 0.5413], ["O", "3d", 0.3959, 0.0041, 0.6834], ["O", "3d", 0.4012, 0.3855, 0.3065]], "relaxed_in": "r²SCAN", "starting_structure": "a calculated one from the Alexandria database"}, "ground_state": {"method": "r²SCAN", "program": "our DFT code", "energy_above_hull_meV_per_atom": 48, "magnetic_order": "none"}, "run_times": {"this_property": ["Our DFT code, r²SCAN single point with Bader charges (9 atoms, 324 k-points): 24 s on 4 vCPUs (Intel Xeon)."]}}